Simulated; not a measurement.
{"step": "a step that breaks Ga136–O153 and forms Si181–H267, which the search gave in place of Si–Si + a free H atom → Si• + H–Si, or a bridge of H", "site": "a vacancy of O", "place": "3.0 Å into the amorphous SiO₂ from interface 1, the Ga face, (0001), of GaN under SiO₂", "stack": "SiO₂ on the polar faces of GaN", "model": "The clean cell has 266 atoms and is 11.5 × 11.5 Å in the plane. It repeats 12 Å of GaN and 13 Å of amorphous SiO₂, with no vacuum. In the plane the GaN has r²SCAN's lattice constant (a = 3.184 Å). The film is one small, fully bonded network of about 2.3 g/cm³, which stands in for the glass. Interface 1 has 12 Ga–O bonds to the film. Interface 2 has seven N–Si and four N–Ga bonds to the film, with four Ga atoms in the film beside it. Both faces' bonding was chosen by counting electrons, to fill every bond and to offset the crystal's polarisation. The cell has one threefold Ga atom and three threefold O atoms. The cell is one of 48 networks that were annealed by switching bonds under a model of springs, with six H atoms on chosen sorts of site. The learned potential PET-MAD relaxed the lowest, and r²SCAN chose among eight for a low energy, a clean gap, a small field in the channel and a usual density. The cell was aged until 47 anneals and pushes with PET-MAD proposed nothing that r²SCAN put 0.01 eV lower. r²SCAN then relaxed its atoms and its period. A real interface has many local structures, and this is only one.", "method": "Plane-wave PAW DFT in our DFT code, with waves that fade out about a cutoff of 510 eV and end at 561, the one k-point (¼, ¼, ¼) and 0.01 eV of Gaussian smearing. A model of springs sketched routes for this step, with its possible partners and the sides from which they meet. PET-MAD and another learned potential followed those, and proposed 5 routes. The meta-GGA r²SCAN took a single point at each one's top, and relaxed the ends of each, with all atoms free in a fixed lattice. It ran a climbing-image nudged elastic band of five inner images on 1 of them. The screened hybrid HSE06 then relaxed that route's ends and band again. The values in the double range-separated hybrid HISS and the long-range corrected hybrid LC-ωPBE are single points on HSE06's structures. The values in r²SCAN+rVV10 and the GGA RPBE are single points on r²SCAN's structures. The periodic images of each stage's fitted dipole are removed by this study's own model of layered dielectrics. Every functional's start, top and end were solved with a search for lower electronic states. This is one step at one site of one model, and another mechanism can be lower. The energies have no vibrations, tunnelling or temperature.", "known_errors": "Against 10 measured activation energies of H₂'s reaction with dangling bonds and of the H's loss, with zero-point terms, HSE06 was 0.35 eV off on average (16% of their size). That missed our marks, but beat predicting no change between like cases. The others' mean misses were: HISS 0.36 eV (17%), r²SCAN 0.39 eV (18%). At the Si and Ge of a channel, its barriers counted from H₂ in the gas were on average 0.33 eV too low (21%), and its energies to free an H atom 0.48 eV too high (18%). Some of the measured barriers count from H₂ dissolved in the oxide, which could move that first error by 0.1 eV (6%) either way. Those are all in Si, SiGe, SiC or SiO₂, and no other material's, passivant's or step's energy was checked. In 162 cases drawn at random, a wider search from another seed found a top over 0.1 eV lower in r²SCAN for 11, by up to 1.05 eV (65% of its barrier). In 124 cases, VASP's r²SCAN barrier on the same structures differed by 0.01 eV on average (0.9%). A site alone was relaxed once from the clean stack's structure, with no search for lower forms. ", "notes": ["The path was begun for the named step, so a more direct one between these ends can be much lower.", "In HSE06 and r²SCAN the step between the relaxed ends differs from its name, as Si178–Si181 is parted at both ends and H267 starts bonded to Si178.", "In HSE06 and r²SCAN the start reacted as it relaxed, so it was relaxed again with Si181–H267 held apart, at about a learned potential's distance. It is no minimum, and energies that count from it depend on that distance.", "In HSE06 and r²SCAN the program warned that the band's barrier is doubtful.", "In HSE06 and r²SCAN no point of the path is higher than its start, which stands for the top."], "conventions": "The reaction energy is the end's less the start's. Each is this route's own local minimum, with the reactants or the products side by side, and their lowest form can lie well under it. Atoms keep their numbers in the clean stack, but for added ones and the site's own H, which follow those, and z runs across the layers. Each near atom is given in one periodic image, so a bond may cross the cell's edge. An IAO charge is an atom's charge in our DFT code's intrinsic atomic orbitals.", "bonds_in_HSE06": {"broken": ["Ga136–O153"], "formed": ["Si181–H267"]}, "barrier_eV": {"HSE06": 0.0, "HISS": 0.0, "LC-ωPBE": 0.0, "r²SCAN": 0.0, "r²SCAN+rVV10": 0.0, "RPBE": 0.0}, "reverse_barrier_eV": {"HSE06": 0.65, "HISS": 0.7, "LC-ωPBE": 0.66, "r²SCAN": 0.63, "r²SCAN+rVV10": 0.61, "RPBE": 0.57}, "reaction_energy_eV": {"HSE06": -0.65, "HISS": -0.7, "LC-ωPBE": -0.66, "r²SCAN": -0.63, "r²SCAN+rVV10": -0.61, "RPBE": -0.57}, "eV over the neutral site alone and a free H atom": {"start": {"HSE06": -0.98, "HISS": -1.04, "LC-ωPBE": -0.94, "r²SCAN": -1.24, "r²SCAN+rVV10": -1.31, "RPBE": -0.81}, "top": {"HSE06": -0.98, "HISS": -1.04, "LC-ωPBE": -0.94, "r²SCAN": -1.24, "r²SCAN+rVV10": -1.31, "RPBE": -0.81}, "end": {"HSE06": -1.63, "HISS": -1.74, "LC-ωPBE": -1.6, "r²SCAN": -1.87, "r²SCAN+rVV10": -1.92, "RPBE": -1.38}}, "agreement_of_the_functionals": {"spread_of_the_barrier": "0.00 eV, where HSE06's barrier is 0.00 eV", "all_give_the_reaction_energy_one_sign": true}, "paths": {"HSE06": {"distance_along_it_angstrom": [0.0, 0.37, 0.67, 1.03, 1.33, 1.66, 2.02], "uncorrected_energy_eV": [0.0, -0.42, -0.6, -0.62, -0.64, -0.65, -0.66], "lengths_angstrom": {"Ga136–O153": [2.14, 2.14, 2.17, 2.28, 2.49, 2.71, 2.89], "Si178–Si181": [3.53, 3.3, 3.19, 3.15, 3.14, 3.13, 3.11], "Si181–H267": [2.3, 1.83, 1.62, 1.6, 1.6, 1.6, 1.59]}}, "r²SCAN": {"distance_along_it_angstrom": [0.0, 0.3, 0.65, 0.96, 1.27, 1.56, 1.9], "uncorrected_energy_eV": [0.0, -0.35, -0.59, -0.62, -0.63, -0.64, -0.65], "lengths_angstrom": {"Ga136–O153": [2.15, 2.15, 2.18, 2.26, 2.47, 2.68, 2.84], "Si178–Si181": [3.52, 3.32, 3.19, 3.14, 3.14, 3.12, 3.11], "Si181–H267": [2.3, 1.9, 1.62, 1.61, 1.6, 1.6, 1.6]}}}, "hydrogen's_vibrations_in_r²SCAN": {"moving_atoms_with_all_others_held": ["H267"], "harmonic_modes_per_cm": {"start": [795, 817, 1901], "top": [795, 817, 1901], "end": [826, 1047, 1924]}, "zero_point_energy_to_add_eV": {"barrier": {"H": 0.0, "D": 0.0}, "reverse_barrier": {"H": -0.018, "D": -0.012}, "reaction_energy": {"H": 0.018, "D": 0.012}}}, "electrons_in_HSE06": {"gap of GaN, eV": 3.21, "start": {"iao_charges": {"H267": -0.26, "Si181": 1.85, "Si178": 1.63}, "hirshfeld_spins": {"Ga144": 0.5}, "localised orbitals over the valence edge of GaN": [{"eV": 2.43, "spin": "up", "filling": 1.0, "largest_shares": {"Ga144": 0.47, "N126": 0.08, "N131": 0.08, "N132": 0.08}}, {"eV": 5.15, "spin": "up", "filling": 0.0, "largest_shares": {"Si181": 0.25, "H267": 0.15, "O265": 0.06, "O245": 0.06}}]}, "top": {"iao_charges": {"H267": -0.26, "Si181": 1.85, "Si178": 1.63}, "hirshfeld_spins": {"Ga144": 0.5}, "localised orbitals over the valence edge of GaN": [{"eV": 2.43, "spin": "up", "filling": 1.0, "largest_shares": {"Ga144": 0.47, "N126": 0.08, "N131": 0.08, "N132": 0.08}}, {"eV": 5.15, "spin": "up", "filling": 0.0, "largest_shares": {"Si181": 0.25, "H267": 0.15, "O265": 0.06, "O245": 0.06}}]}, "end": {"iao_charges": {"H267": -0.26, "Si181": 1.75, "Si178": 1.76}, "hirshfeld_spins": {"Ga144": 0.5}, "localised orbitals over the valence edge of GaN": [{"eV": 2.42, "spin": "up", "filling": 1.0, "largest_shares": {"Ga144": 0.47, "N131": 0.08, "N126": 0.07, "N132": 0.07}}, {"eV": 5.61, "spin": "up", "filling": 0.0, "largest_shares": {"H267": 0.14, "Si178": 0.11, "Si181": 0.09, "O154": 0.04}}]}}, "ends_in_HSE06": {"start": [{"atom": "H267", "bonds_angstrom": {"Si178": 1.52}}, {"atom": "Si181", "bonds_angstrom": {"O245": 1.562, "O265": 1.564, "O264": 1.571}, "bond_angles_degrees": [117.6, 117.9, 122.0]}, {"atom": "Si178", "bonds_angstrom": {"H267": 1.52, "O154": 1.588, "O219": 1.605, "O223": 1.608}, "bond_angles_degrees": [104.6, 105.3, 105.6, 107.4, 112.1, 120.6]}], "end": [{"atom": "H267", "bonds_angstrom": {"Si181": 1.591, "Si178": 1.668}, "bond_angles_degrees": [145.5]}, {"atom": "Si181", "bonds_angstrom": {"O265": 1.588, "O264": 1.59, "H267": 1.591, "O245": 1.592}, "bond_angles_degrees": [101.6, 102.6, 105.6, 113.8, 114.1, 116.8]}, {"atom": "Si178", "bonds_angstrom": {"O154": 1.566, "O219": 1.579, "O223": 1.583, "H267": 1.668}, "bond_angles_degrees": [99.3, 99.5, 100.2, 111.3, 115.1, 125.2]}]}, "near_atoms_in_HSE06_angstrom": {"start": {"H267": [0.0, 0.0, 0.0], "Si178": [-1.01, -1.13, 0.05], "Si181": [1.76, 0.62, 1.35], "O154": [-1.96, -0.87, -1.2], "O223": [-1.78, -0.95, 1.45], "O219": [-0.15, -2.48, 0.15], "O245": [1.65, 2.1, 0.85], "O264": [1.03, 0.24, 2.69], "O265": [2.86, -0.35, 0.82], "O261": [2.93, 0.79, -1.42], "Ga144": [0.8, -1.26, -3.01], "Si191": [1.22, 3.4, -0.08], "O151": [1.19, 3.01, -1.64], "Ga142": [-2.22, -0.6, -3.0], "O266": [-0.21, 3.83, 0.5], "Si204": [3.83, -0.2, -0.55], "Si197": [0.63, -3.9, 0.26], "Si203": [-2.82, -0.96, 2.66], "H155": [-1.61, -3.68, -1.59], "Si190": [1.16, 0.73, 4.27], "O153": [-4.26, 1.23, -1.71], "O234": [0.25, 2.05, 4.45], "Ga136": [-3.33, 2.44, -3.2], "O243": [5.22, 0.57, -0.12], "O231": [2.7, 1.2, 4.34], "O211": [4.76, 0.39, 2.86]}, "top, those over 0.1 Å from the start": {}, "end, those over 0.1 Å from the start": {"H267": [0.16, -0.07, 0.29], "Si178": [-1.05, -1.21, 0.1], "Si181": [1.37, 0.42, 1.19], "O154": [-1.74, -0.68, -1.19], "O245": [1.46, 1.96, 0.8], "O264": [0.84, 0.16, 2.66], "O265": [2.6, -0.49, 0.78], "O261": [2.83, 0.72, -1.43], "Si191": [1.13, 3.28, -0.1], "O151": [1.1, 2.94, -1.69], "O266": [-0.3, 3.79, 0.44], "Si204": [3.67, -0.24, -0.47], "H155": [-1.62, -3.57, -1.6], "Si190": [1.06, 0.67, 4.21], "O153": [-4.54, 0.84, -1.52], "Ga136": [-3.2, 2.57, -3.41], "O243": [4.94, 0.6, 0.12], "O231": [2.6, 1.13, 4.28], "O211": [4.68, 0.28, 2.85]}}, "other_routes_in_r²SCAN": ["Its start had the H atom bonded to the stack, and not free.", "Its start had the H atom bonded to the stack, and not free.", "Its start had the H atom bonded to the stack, and not free.", "Its start had the H atom bonded to the stack, and not free."], "run_times": ["r²SCAN relaxation in our DFT code (266 atoms): 59 s on 16 vCPUs (AMD EPYC).", "r²SCAN single point with a search for lower states in our DFT code, 4 runs (265 to 266 atoms): 197 to 824 s each on 16 vCPUs (AMD EPYC, Intel Xeon).", "sketches of the reaction's routes from a model of springs: 4 s on 2 vCPUs (AMD EPYC).", "searches for saddles and their ends with a learned potential, and not DFT (266 atoms): 104 s on one shared H100.", "r²SCAN single point in our DFT code, 5 runs (266 atoms): 108 to 476 s each on 16 vCPUs (AMD EPYC, Intel Xeon).", "r²SCAN relaxation of a reaction's end in our DFT code, 12 runs (265 to 266 atoms): 161 to 1,131 s each on 16 vCPUs (AMD EPYC, AMD EPYC 9755, Intel Xeon, Intel Xeon 6975P-C).", "search of the reaction's routes with the learned potential PET-MAD (266 atoms): 1,156 s on 16 vCPUs (AMD EPYC).", "r²SCAN elastic band in our DFT code (266 atoms): 1,295 s on 32 vCPUs (Intel Xeon).", "HSE06 relaxation in our DFT code (266 atoms): 371 s on 16 vCPUs (AMD EPYC).", "HSE06 single point with a search for lower states in our DFT code (266 atoms): 41 s on one H200.", "HSE06 relaxation of a reaction's end in our DFT code, 3 runs (266 atoms): 532 to 736 s each on 32 vCPUs (AMD EPYC, Intel Xeon).", "HSE06 elastic band in our DFT code (266 atoms): 92 s on one H100.", "HSE06 single point with a search for lower states in our DFT code, 3 runs (265 to 266 atoms): 40 to 43 s each on one H100.", "HSE06 relaxation of a reaction's end in our DFT code (265 atoms): 17 s on one H100.", "HISS single point with a search for lower states in our DFT code, 3 runs (265 to 266 atoms): 54 to 55 s each on one H100.", "HISS single point with a search for lower states in our DFT code (266 atoms): 93 s on one H200.", "RPBE single point with a search for lower states in our DFT code, 4 runs (265 to 266 atoms): 163 to 366 s each on 16 vCPUs (AMD EPYC, Intel Xeon).", "r²SCAN+rVV10 single point with a search for lower states in our DFT code, 4 runs (265 to 266 atoms): 204 to 303 s each on 16 vCPUs (AMD EPYC, Intel Xeon).", "LC-ωPBE single point with a search for lower states in our DFT code, 3 runs (265 to 266 atoms): 79 to 93 s each on one H100.", "LC-ωPBE single point with a search for lower states in our DFT code (266 atoms): 81 s on one H200.", "r²SCAN displacements of hydrogen in our DFT code, 2 runs (266 atoms): 546 to 970 s each on 16 vCPUs (Intel Xeon, Intel Xeon 6975P-C)."]}